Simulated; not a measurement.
{"material": "monolayer TiS₃ on Ru(10-10)", "family": "contacts to monolayer semiconductors", "design": {"channel": "TiS3", "contact": "Ru", "face": "(10-10)"}, "system": "monolayer TiS₃ on Ru(10-10)", "channel": "TiS₃", "contact": "Ru", "contact_structure": "hcp", "contact_face": "(10-10)", "method": "One unstrained sheet on a slab of the contact, relaxed in r²SCAN+rVV10 by our DFT code, with 0.1 eV of Gaussian smearing, from a structure that the learned potential PET-MAD had chosen and relaxed. The free sheet's HSE06 band edges, with spin–orbit shifts from r²SCAN in VASP, are placed by the electrostatic potential at the sheet's innermost atoms. The values are the cells' weighted mean.", "check_against_measurements": {"summary": "Against published spectra of 18 monolayers on clean conductors (such as those of Bruix et al.), hole barriers were 0.20 eV off (root mean square, and 0.64 at worst), and the change from one channel to another 0.13 eV off, while three monolayer transistors' electron barriers (Xing et al. and Liu et al.) were 0.16 to 0.63 eV under the calculated ones. The change from one contact to another is much less sure: in those spectra it was 0.23 eV off, no better than predicting no change (0.20), and in devices, mostly of thicker flakes that were calculated as one sheet, it was 0.34 eV off against 0.42, a gain that rests on one laboratory's series, with only 5 of 14 large calculated changes measured at half their size or more. One more measured contact gave no result, as its relaxation didn't settle. A later comparison, with one spectrum each of MoSSe, WSSe, PtTe₂, phosphorene, arsenene and PbI₂ (such as that of Sakano et al.), was worse: their hole barriers were 0.38 eV off (0.73 for phosphorene), and a change of channel 0.41 eV, against 0.73 for predicting none. Beyond those, only the dichalcogenides of Mo and W, PtSe₂, InSe and GaSe were compared. The other properties, the metallic compounds and most of the other contacts weren't.", "properties": {"electron barrier": {"bar": "missed, with an error of 0.23 eV in a change of contact in spectra, against 0.20 for predicting no change, though it met the bar in devices and, over all the spectra, for a change of channel", "least_change_taken_as_resolved": "0.45 eV"}, "hole barrier": {"bar": "missed, with an error of 0.23 eV in a change of contact in spectra, against 0.20 for predicting no change, though it met the bar in devices and, over all the spectra, for a change of channel", "least_change_taken_as_resolved": "0.45 eV"}}, "failed": {"a barrier's change between two contacts, against spectra": "an error in a change of 0.23 eV, against a bar of 0.40 and 0.20 for predicting no change, though it beat that against devices"}}, "limits": "This is an ideal, clean and static contact to an undoped sheet, unlike a metal that is evaporated straight onto one. The free sheet's edges are moved rigidly, which leaves out the contact's screening of the gap and the mixing of their states. Barriers read from transistors can be far lower. Only pure Fe, Co and Ni have spin, and no charge density wave is looked for, though a contact's free top layer can relax into one. The sheet can shift one thin slab's work function by up to about 0.3 eV.", "caution": "Some of these results are doubtful; see the notes after them.", "definitions": "The electron barrier is the sheet's conduction edge less the Fermi level, and the hole barrier the Fermi level less its valence edge. The spacing is between the two facing planes of atoms. The work of separation parts the two without letting either relax.", "free_sheet": {"structure": "ZrSe₃ type", "lattice_A": [3.401, 5.006], "ionisation_energy_eV": 5.817, "electron_affinity_eV": 4.702}, "values": {"electron_barrier_eV": 0.06, "hole_barrier_eV": 1.055, "work_function_of_slab_underside_eV": 4.852, "vacuum_level_change_on_adding_sheet_eV": 0.029, "rigid_work_of_separation_J_per_m2": 4.084, "spacing_between_outer_planes_A": 1.736}, "cells": [{"contact_thickness": "8 planes", "contact_strains": [0.02, -0.0296], "area_A2": 136.2, "weight": 0.5, "values": {"electron_barrier_eV": 0.044, "hole_barrier_eV": 1.071, "work_function_of_slab_underside_eV": 4.849, "vacuum_level_change_on_adding_sheet_eV": 0.021, "rigid_work_of_separation_J_per_m2": 4.004, "spacing_between_outer_planes_A": 1.735}, "largest_force_eV_per_A": 0.017, "structure_from_learned_potential": {"cell_A": [[6.802, 5.006, 0.0], [-6.802, 15.018, 0.0], [0.0, 0.0, 29.479]], "symbols": ["Ti", "Ti", "S", "S", "S", "S", "S", "S", "Ti", "Ti", "S", "S", "S", "S", "S", "S", "Ti", "Ti", "S", "S", "S", "S", "S", "S", "Ti", "Ti", "S", "S", "S", "S", "S", "S", "Ti", "Ti", "S", "S", "S", "S", "S", "S", "Ti", "Ti", "S", "S", "S", "S", "S", "S", "Ti", "Ti", "S", "S", "S", "S", "S", "S", "Ti", "Ti", "S", "S", "S", "S", "S", "S", "Ru", "Ru", "Ru", "Ru", "Ru", "Ru", "Ru", "Ru", "Ru", "Ru", "Ru", "Ru", "Ru", "Ru", "Ru", "Ru", "Ru", "Ru", "Ru", "Ru", "Ru", "Ru", "Ru", "Ru", "Ru", "Ru", "Ru", "Ru", "Ru", "Ru", "Ru", "Ru", "Ru", "Ru", "Ru", "Ru", "Ru", "Ru", "Ru", "Ru", "Ru", "Ru", "Ru", "Ru", "Ru", "Ru", "Ru", "Ru", "Ru", "Ru", "Ru", "Ru", "Ru", "Ru", "Ru", "Ru", "Ru", "Ru", "Ru", "Ru", "Ru", "Ru", "Ru", "Ru", "Ru", "Ru", "Ru", "Ru", "Ru", "Ru", "Ru", "Ru", "Ru", "Ru", "Ru", "Ru", "Ru", "Ru", "Ru", "Ru", "Ru", "Ru", "Ru", "Ru", "Ru", "Ru", "Ru", "Ru", "Ru", "Ru", "Ru", "Ru", "Ru", "Ru", "Ru", "Ru"], "positions_A": [[-3.187, 22.94, 20.85], [-1.472, 25.205, 18.227], [-2.932, 23.725, 16.9], [-1.49, 24.009, 22.348], [-3.206, 26.166, 16.152], [-1.56, 26.935, 22.08], [-3.328, 25.373, 19.702], [-1.322, 22.889, 19.227], [-3.182, 27.991, 20.539], [-1.391, 29.977, 17.648], [-3.538, 28.982, 16.113], [-1.473, 28.975, 22.053], [-2.905, 31.646, 16.837], [-1.296, 32.008, 21.87], [-2.933, 30.382, 19.582], [-1.51, 27.728, 18.785], [0.323, 13.207, 20.492], [2.193, 15.357, 17.935], [0.242, 14.857, 16.308], [2.018, 14.054, 22.059], [-0.001, 17.513, 16.241], [2.21, 16.983, 22.149], [0.514, 15.647, 19.744], [1.935, 12.985, 18.712], [0.421, 18.048, 20.822], [2.067, 20.443, 18.1], [-0.014, 19.524, 16.918], [2.137, 19.015, 22.27], [0.382, 21.86, 15.979], [2.06, 21.952, 22.479], [0.434, 20.532, 20.027], [2.033, 18.1, 18.908], [0.338, 22.961, 20.986], [2.066, 25.341, 18.131], [0.414, 24.189, 16.746], [2.019, 23.991, 22.443], [0.191, 26.261, 16.857], [1.821, 27.028, 22.31], [0.293, 25.365, 19.912], [2.054, 22.936, 19.088], [0.192, 27.899, 20.623], [1.952, 29.984, 17.724], [0.268, 28.716, 16.115], [1.847, 29.058, 22.118], [-0.04, 31.542, 16.18], [1.899, 32.039, 21.984], [0.235, 30.305, 19.389], [1.972, 27.772, 18.966], [3.802, 18.161, 20.62], [5.543, 20.705, 18.144], [3.069, 19.159, 15.902], [5.489, 19.01, 22.208], [3.822, 21.542, 16.782], [5.548, 21.924, 22.294], [3.76, 20.561, 19.868], [5.416, 18.327, 18.788], [3.728, 22.964, 20.946], [5.37, 25.496, 18.589], [3.53, 24.33, 16.086], [5.491, 23.955, 22.401], [4.01, 26.586, 16.852], [5.33, 26.979, 22.412], [3.586, 25.416, 20.082], [5.404, 23.063, 19.161], [3.415, 2.476, 14.71], [0.03, 0.01, 14.645], [5.131, 7.088, 14.728], [1.682, 4.603, 14.699], [3.492, 9.191, 14.72], [0.098, 6.711, 14.653], [1.728, 11.27, 14.709], [-1.677, 8.784, 14.742], [-0.044, 13.301, 14.689], [-3.428, 10.841, 14.724], [-1.806, 15.343, 14.992], [-5.139, 12.887, 14.625], [-4.23, 15.218, 13.884], [-0.864, 17.66, 13.989], [4.242, 4.803, 13.901], [0.855, 2.314, 13.834], [2.584, 6.898, 13.876], [-0.839, 4.399, 13.872], [0.893, 8.991, 13.876], [-2.513, 6.476, 13.886], [-0.846, 11.048, 13.91], [2.562, 13.555, 13.892], [-2.563, 13.137, 13.878], [0.818, 15.596, 13.913], [-2.551, 16.478, 12.376], [-5.952, 13.975, 12.376], [5.952, 6.049, 12.376], [2.551, 3.546, 12.376], [4.251, 8.135, 12.376], [0.85, 5.632, 12.376], [2.551, 10.22, 12.376], [-0.85, 7.718, 12.376], [0.85, 12.306, 12.376], [-2.551, 9.803, 12.376], [-0.85, 14.392, 12.376], [-4.251, 11.889, 12.376], [-3.401, 14.184, 11.596], [0.0, 16.687, 11.596], [-1.7, 18.772, 11.596], [-5.102, 16.269, 11.596], [3.401, 5.84, 11.596], [0.0, 3.337, 11.596], [1.7, 7.926, 11.596], [-1.7, 5.423, 11.596], [0.0, 10.012, 11.596], [-3.401, 7.509, 11.596], [-1.7, 12.098, 11.596], [1.7, 14.601, 11.596], [-1.7, 15.435, 10.007], [-5.102, 12.932, 10.007], [-6.802, 15.018, 10.007], [-3.401, 17.521, 10.007], [5.102, 7.092, 10.007], [1.7, 4.589, 10.007], [3.401, 9.178, 10.007], [0.0, 6.675, 10.007], [1.7, 11.264, 10.007], [-1.7, 8.76, 10.007], [0.0, 13.349, 10.007], [-3.401, 10.846, 10.007], [-2.551, 13.141, 9.214], [0.85, 15.644, 9.214], [-0.85, 17.73, 9.214], [-4.251, 15.226, 9.214], [4.251, 4.797, 9.214], [0.85, 2.294, 9.214], [2.551, 6.883, 9.214], [-0.85, 4.38, 9.214], [0.85, 8.969, 9.214], [-2.551, 6.466, 9.214], [-0.85, 11.055, 9.214], [2.551, 13.558, 9.214], [-0.85, 14.392, 7.692], [-4.251, 11.889, 7.692], [-5.952, 13.975, 7.692], [-2.551, 16.478, 7.692], [5.952, 6.049, 7.692], [2.551, 3.546, 7.692], [4.251, 8.135, 7.692], [0.85, 5.632, 7.692], [2.551, 10.22, 7.692], [-0.85, 7.718, 7.692], [0.85, 12.306, 7.692], [-2.551, 9.803, 7.692], [-1.7, 12.098, 7.0], [1.7, 14.601, 7.0], [0.0, 16.687, 7.0], [-3.401, 14.184, 7.0], [-1.7, 18.772, 7.0], [-5.102, 16.269, 7.0], [3.401, 5.84, 7.0], [0.0, 3.337, 7.0], [1.7, 7.926, 7.0], [-1.7, 5.423, 7.0], [0.0, 10.012, 7.0], [-3.401, 7.509, 7.0]]}, "structure_after_dft": {"cell_A": [[6.802, 5.006, 0.0], [-6.802, 15.018, 0.0], [0.0, 0.0, 29.479]], "symbols": ["Ti", "Ti", "S", "S", "S", "S", "S", "S", "Ti", "Ti", "S", "S", "S", "S", "S", "S", "Ti", "Ti", "S", "S", "S", "S", "S", "S", "Ti", "Ti", "S", "S", "S", "S", "S", "S", "Ti", "Ti", "S", "S", "S", "S", "S", "S", "Ti", "Ti", "S", "S", "S", "S", "S", "S", "Ti", "Ti", "S", "S", "S", "S", "S", "S", "Ti", "Ti", "S", "S", "S", "S", "S", "S", "Ru", "Ru", "Ru", "Ru", "Ru", "Ru", "Ru", "Ru", "Ru", "Ru", "Ru", "Ru", "Ru", "Ru", "Ru", "Ru", "Ru", "Ru", "Ru", "Ru", "Ru", "Ru", "Ru", "Ru", "Ru", "Ru", "Ru", "Ru", "Ru", "Ru", "Ru", "Ru", "Ru", "Ru", "Ru", "Ru", "Ru", "Ru", "Ru", "Ru", "Ru", "Ru", "Ru", "Ru", "Ru", "Ru", "Ru", "Ru", "Ru", "Ru", "Ru", "Ru", "Ru", "Ru", "Ru", "Ru", "Ru", "Ru", "Ru", "Ru", "Ru", "Ru", "Ru", "Ru", "Ru", "Ru", "Ru", "Ru", "Ru", "Ru", "Ru", "Ru", "Ru", "Ru", "Ru", "Ru", "Ru", "Ru", "Ru", "Ru", "Ru", "Ru", "Ru", "Ru", "Ru", "Ru", "Ru", "Ru", "Ru", "Ru", "Ru", "Ru", "Ru", "Ru", "Ru", "Ru"], "positions_A": [[-3.162, 23.135, 20.834], [-1.398, 25.517, 18.092], [-2.973, 24.048, 16.841], [-1.489, 24.189, 22.379], [-3.14, 26.457, 16.294], [-1.549, 27.109, 22.117], [-3.199, 25.556, 19.732], [-1.316, 23.102, 19.168], [-3.193, 28.094, 20.565], [-1.415, 30.235, 17.776], [-3.554, 29.016, 16.077], [-1.525, 29.148, 22.105], [-3.061, 31.682, 16.852], [-1.377, 32.123, 21.897], [-3.042, 30.516, 19.617], [-1.499, 27.969, 18.818], [0.26, 13.209, 20.469], [2.089, 15.344, 17.915], [0.254, 14.911, 16.225], [1.943, 14.149, 22.0], [-0.054, 17.579, 16.278], [2.144, 17.121, 22.117], [0.428, 15.73, 19.698], [1.921, 12.986, 18.696], [0.366, 18.202, 20.785], [1.965, 20.664, 18.262], [-0.007, 19.599, 16.918], [2.09, 19.154, 22.25], [0.28, 21.98, 16.003], [2.028, 22.125, 22.463], [0.327, 20.724, 20.07], [1.986, 18.283, 18.918], [0.304, 23.159, 20.979], [1.935, 25.614, 18.159], [0.399, 24.348, 16.78], [2.006, 24.169, 22.456], [0.343, 26.79, 16.764], [1.849, 27.189, 22.288], [0.261, 25.605, 19.914], [2.001, 23.138, 19.128], [0.194, 28.121, 20.674], [1.948, 30.369, 17.827], [0.315, 28.969, 16.355], [1.864, 29.223, 22.181], [-0.106, 31.629, 16.162], [1.88, 32.137, 22.027], [0.209, 30.586, 19.54], [1.966, 28.059, 19.007], [3.745, 18.281, 20.591], [5.473, 20.866, 18.043], [3.228, 19.098, 15.789], [5.461, 19.129, 22.161], [3.614, 21.6, 16.838], [5.516, 22.083, 22.286], [3.752, 20.724, 19.894], [5.349, 18.422, 18.737], [3.695, 23.126, 20.935], [5.322, 25.69, 18.519], [3.575, 24.37, 16.045], [5.469, 24.119, 22.388], [3.928, 26.822, 16.886], [5.313, 27.156, 22.404], [3.578, 25.606, 20.053], [5.347, 23.216, 19.113], [3.421, 2.486, 14.701], [0.057, 0.053, 14.663], [5.084, 7.117, 14.77], [1.659, 4.659, 14.773], [3.444, 9.157, 14.606], [-0.013, 6.637, 14.544], [1.737, 11.232, 14.821], [-1.63, 8.77, 14.811], [-0.037, 13.31, 14.65], [-3.432, 10.851, 14.706], [-1.715, 15.419, 14.839], [-5.147, 12.905, 14.623], [-4.226, 15.218, 13.875], [-0.866, 17.712, 13.972], [4.247, 4.829, 13.898], [0.862, 2.353, 13.855], [2.545, 6.898, 13.857], [-0.875, 4.377, 13.857], [0.888, 8.975, 13.952], [-2.532, 6.492, 13.934], [-0.858, 11.023, 13.908], [2.557, 13.523, 13.891], [-2.575, 13.155, 13.87], [0.836, 15.613, 13.922], [-2.551, 16.478, 12.367], [-5.952, 13.975, 12.367], [5.952, 6.049, 12.367], [2.551, 3.546, 12.367], [4.251, 8.135, 12.367], [0.85, 5.632, 12.367], [2.551, 10.22, 12.367], [-0.85, 7.718, 12.367], [0.85, 12.306, 12.367], [-2.551, 9.803, 12.367], [-0.85, 14.392, 12.367], [-4.251, 11.889, 12.367], [-3.401, 14.184, 11.6], [0.0, 16.687, 11.6], [-1.7, 18.772, 11.6], [-5.102, 16.269, 11.6], [3.401, 5.84, 11.6], [0.0, 3.337, 11.6], [1.7, 7.926, 11.6], [-1.7, 5.423, 11.6], [0.0, 10.012, 11.6], [-3.401, 7.509, 11.6], [-1.7, 12.098, 11.6], [1.7, 14.601, 11.6], [-1.7, 15.435, 10.01], [-5.102, 12.932, 10.01], [-6.802, 15.018, 10.01], [-3.401, 17.521, 10.01], [5.102, 7.092, 10.01], [1.7, 4.589, 10.01], [3.401, 9.178, 10.01], [0.0, 6.675, 10.01], [1.7, 11.264, 10.01], [-1.7, 8.76, 10.01], [0.0, 13.349, 10.01], [-3.401, 10.846, 10.01], [-2.551, 13.141, 9.214], [0.85, 15.644, 9.214], [-0.85, 17.73, 9.214], [-4.251, 15.226, 9.214], [4.251, 4.797, 9.214], [0.85, 2.294, 9.214], [2.551, 6.883, 9.214], [-0.85, 4.38, 9.214], [0.85, 8.969, 9.214], [-2.551, 6.466, 9.214], [-0.85, 11.055, 9.214], [2.551, 13.558, 9.214], [-0.85, 14.392, 7.689], [-4.251, 11.889, 7.689], [-5.952, 13.975, 7.689], [-2.551, 16.478, 7.689], [5.952, 6.049, 7.689], [2.551, 3.546, 7.689], [4.251, 8.135, 7.689], [0.85, 5.632, 7.689], [2.551, 10.22, 7.689], [-0.85, 7.718, 7.689], [0.85, 12.306, 7.689], [-2.551, 9.803, 7.689], [-1.7, 12.098, 6.978], [1.7, 14.601, 6.978], [0.0, 16.687, 6.978], [-3.401, 14.184, 6.978], [-1.7, 18.772, 6.978], [-5.102, 16.269, 6.978], [3.401, 5.84, 6.978], [0.0, 3.337, 6.978], [1.7, 7.926, 6.978], [-1.7, 5.423, 6.978], [0.0, 10.012, 6.978], [-3.401, 7.509, 6.978]]}}, {"contact_thickness": "10 planes", "contact_strains": [0.02, -0.0296], "area_A2": 136.2, "weight": 0.5, "values": {"electron_barrier_eV": 0.076, "hole_barrier_eV": 1.039, "work_function_of_slab_underside_eV": 4.855, "vacuum_level_change_on_adding_sheet_eV": 0.038, "rigid_work_of_separation_J_per_m2": 4.165, "spacing_between_outer_planes_A": 1.736}, "largest_force_eV_per_A": 0.038, "structure_from_learned_potential": {"cell_A": [[6.802, 5.006, 0.0], [-6.802, 15.018, 0.0], [0.0, 0.0, 31.833]], "symbols": ["Ti", "Ti", "S", "S", "S", "S", "S", "S", "Ti", "Ti", "S", "S", "S", "S", "S", "S", "Ti", "Ti", "S", "S", "S", "S", "S", "S", "Ti", "Ti", "S", "S", "S", "S", "S", "S", "Ti", "Ti", "S", "S", "S", "S", "S", "S", "Ti", "Ti", "S", "S", "S", "S", "S", "S", "Ti", "Ti", "S", "S", "S", "S", "S", "S", "Ti", "Ti", "S", "S", "S", "S", "S", "S", "Ru", "Ru", "Ru", "Ru", "Ru", "Ru", "Ru", "Ru", "Ru", "Ru", "Ru", "Ru", "Ru", "Ru", "Ru", "Ru", "Ru", "Ru", "Ru", "Ru", "Ru", "Ru", "Ru", "Ru", "Ru", "Ru", "Ru", "Ru", "Ru", "Ru", "Ru", "Ru", "Ru", "Ru", "Ru", "Ru", "Ru", "Ru", "Ru", "Ru", "Ru", "Ru", "Ru", "Ru", "Ru", "Ru", "Ru", "Ru", "Ru", "Ru", "Ru", "Ru", "Ru", "Ru", "Ru", "Ru", "Ru", "Ru", "Ru", "Ru", "Ru", "Ru", "Ru", "Ru", "Ru", "Ru", "Ru", "Ru", "Ru", "Ru", "Ru", "Ru", "Ru", "Ru", "Ru", "Ru", "Ru", "Ru", "Ru", "Ru", "Ru", "Ru", "Ru", "Ru", "Ru", "Ru", "Ru", "Ru", "Ru", "Ru", "Ru", "Ru", "Ru", "Ru", "Ru", "Ru", "Ru", "Ru", "Ru", "Ru", "Ru", "Ru", "Ru", "Ru", "Ru", "Ru", "Ru", "Ru", "Ru", "Ru", "Ru", "Ru", "Ru", "Ru", "Ru", "Ru", "Ru", "Ru", "Ru", "Ru"], "positions_A": [[2.251, 14.881, 23.213], [3.95, 17.366, 20.424], [1.573, 16.014, 18.406], [3.947, 15.918, 24.702], [2.168, 18.587, 19.265], [3.987, 18.815, 24.615], [2.283, 17.312, 22.227], [3.898, 14.888, 21.393], [2.26, 19.826, 23.148], [3.968, 22.542, 20.531], [1.475, 21.174, 18.21], [3.956, 20.849, 24.626], [2.222, 23.559, 19.196], [4.0, 23.785, 24.732], [2.269, 22.29, 22.265], [3.942, 19.868, 21.355], [5.674, 4.821, 23.249], [7.345, 7.301, 20.555], [5.33, 6.468, 19.349], [7.391, 5.809, 24.707], [5.438, 8.971, 18.312], [7.421, 8.764, 24.833], [5.721, 7.378, 22.431], [7.297, 4.863, 21.38], [5.734, 9.79, 23.357], [7.38, 12.566, 20.462], [5.744, 11.358, 19.205], [7.422, 10.81, 24.786], [5.528, 13.775, 19.176], [7.322, 13.894, 24.749], [5.75, 12.413, 22.357], [7.366, 9.789, 21.458], [5.642, 14.903, 23.214], [7.61, 17.305, 20.672], [5.202, 15.94, 18.712], [7.354, 15.929, 24.725], [4.974, 18.553, 18.434], [7.338, 18.852, 24.658], [5.671, 17.38, 22.155], [7.365, 14.922, 21.494], [5.655, 19.858, 23.116], [7.413, 22.238, 20.471], [5.552, 21.361, 19.243], [7.32, 20.889, 24.644], [5.158, 23.885, 18.16], [7.405, 23.8, 24.674], [5.693, 22.391, 22.241], [7.396, 19.806, 21.346], [9.07, 9.762, 23.256], [10.72, 12.543, 20.889], [8.719, 11.45, 18.452], [10.764, 10.805, 24.744], [9.267, 13.772, 19.278], [10.758, 13.814, 24.814], [8.953, 12.336, 22.386], [10.755, 9.889, 21.499], [9.088, 14.858, 23.307], [10.929, 17.456, 20.641], [9.191, 16.021, 19.352], [10.804, 15.852, 24.811], [8.531, 18.28, 18.549], [10.751, 18.885, 24.702], [9.17, 17.383, 22.379], [10.875, 14.89, 21.602], [3.326, 2.463, 17.351], [-0.006, -0.027, 16.923], [5.164, 7.083, 17.058], [1.713, 4.581, 17.114], [3.422, 9.183, 17.087], [0.01, 6.716, 17.09], [1.785, 11.273, 17.118], [-1.701, 8.705, 16.934], [-0.01, 13.348, 17.022], [-3.345, 10.84, 17.079], [-1.697, 15.457, 17.136], [-5.123, 12.913, 17.085], [-4.229, 15.232, 16.254], [-0.896, 17.712, 16.236], [4.224, 4.772, 16.263], [0.883, 2.302, 16.249], [2.552, 6.894, 16.262], [-0.841, 4.411, 16.191], [0.859, 9.002, 16.235], [-2.545, 6.464, 16.218], [-0.809, 11.028, 16.294], [2.565, 13.56, 16.251], [-2.561, 13.157, 16.258], [0.857, 15.646, 16.241], [-2.551, 16.478, 14.733], [-5.952, 13.975, 14.733], [5.952, 6.049, 14.733], [2.551, 3.546, 14.733], [4.251, 8.135, 14.733], [0.85, 5.632, 14.733], [2.551, 10.22, 14.733], [-0.85, 7.718, 14.733], [0.85, 12.306, 14.733], [-2.551, 9.803, 14.733], [-0.85, 14.392, 14.733], [-4.251, 11.889, 14.733], [-3.401, 14.184, 13.942], [0.0, 16.687, 13.942], [-1.7, 18.772, 13.942], [-5.102, 16.269, 13.942], [3.401, 5.84, 13.942], [0.0, 3.337, 13.942], [1.7, 7.926, 13.942], [-1.7, 5.423, 13.942], [0.0, 10.012, 13.942], [-3.401, 7.509, 13.942], [-1.7, 12.098, 13.942], [1.7, 14.601, 13.942], [-1.7, 15.435, 12.374], [-5.102, 12.932, 12.374], [-6.802, 15.018, 12.374], [-3.401, 17.521, 12.374], [5.102, 7.092, 12.374], [1.7, 4.589, 12.374], [3.401, 9.178, 12.374], [0.0, 6.675, 12.374], [1.7, 11.264, 12.374], [-1.7, 8.76, 12.374], [0.0, 13.349, 12.374], [-3.401, 10.846, 12.374], [-2.551, 13.141, 11.585], [0.85, 15.644, 11.585], [-0.85, 17.73, 11.585], [-4.251, 15.226, 11.585], [4.251, 4.797, 11.585], [0.85, 2.294, 11.585], [2.551, 6.883, 11.585], [-0.85, 4.38, 11.585], [0.85, 8.969, 11.585], [-2.551, 6.466, 11.585], [-0.85, 11.055, 11.585], [2.551, 13.558, 11.585], [-0.85, 14.392, 10.006], [-4.251, 11.889, 10.006], [-5.952, 13.975, 10.006], [-2.551, 16.478, 10.006], [5.952, 6.049, 10.006], [2.551, 3.546, 10.006], [4.251, 8.135, 10.006], [0.85, 5.632, 10.006], [2.551, 10.22, 10.006], [-0.85, 7.718, 10.006], [0.85, 12.306, 10.006], [-2.551, 9.803, 10.006], [-1.7, 12.098, 9.216], [1.7, 14.601, 9.216], [0.0, 16.687, 9.216], [-3.401, 14.184, 9.216], [-1.7, 18.772, 9.216], [-5.102, 16.269, 9.216], [3.401, 5.84, 9.216], [0.0, 3.337, 9.216], [1.7, 7.926, 9.216], [-1.7, 5.423, 9.216], [0.0, 10.012, 9.216], [-3.401, 7.509, 9.216], [0.0, 13.349, 7.692], [-3.401, 10.846, 7.692], [-5.102, 12.932, 7.692], [-1.7, 15.435, 7.692], [-6.802, 15.018, 7.692], [-3.401, 17.521, 7.692], [5.102, 7.092, 7.692], [1.7, 4.589, 7.692], [3.401, 9.178, 7.692], [0.0, 6.675, 7.692], [1.7, 11.264, 7.692], [-1.7, 8.76, 7.692], [-0.85, 11.055, 7.0], [2.551, 13.558, 7.0], [0.85, 15.644, 7.0], [-2.551, 13.141, 7.0], [-0.85, 17.73, 7.0], [-4.251, 15.226, 7.0], [4.251, 4.797, 7.0], [0.85, 2.294, 7.0], [2.551, 6.883, 7.0], [-0.85, 4.38, 7.0], [0.85, 8.969, 7.0], [-2.551, 6.466, 7.0]]}, "structure_after_dft": {"cell_A": [[6.802, 5.006, 0.0], [-6.802, 15.018, 0.0], [0.0, 0.0, 31.833]], "symbols": ["Ti", "Ti", "S", "S", "S", "S", "S", "S", "Ti", "Ti", "S", "S", "S", "S", "S", "S", "Ti", "Ti", "S", "S", "S", "S", "S", "S", "Ti", "Ti", "S", "S", "S", "S", "S", "S", "Ti", "Ti", "S", "S", "S", "S", "S", "S", "Ti", "Ti", "S", "S", "S", "S", "S", "S", "Ti", "Ti", "S", "S", "S", "S", "S", "S", "Ti", "Ti", "S", "S", "S", "S", "S", "S", "Ru", "Ru", "Ru", "Ru", "Ru", "Ru", "Ru", "Ru", "Ru", "Ru", "Ru", "Ru", "Ru", "Ru", "Ru", "Ru", "Ru", "Ru", "Ru", "Ru", "Ru", "Ru", "Ru", "Ru", "Ru", "Ru", "Ru", "Ru", "Ru", "Ru", "Ru", "Ru", "Ru", "Ru", "Ru", "Ru", "Ru", "Ru", "Ru", "Ru", "Ru", "Ru", "Ru", "Ru", "Ru", "Ru", "Ru", "Ru", "Ru", "Ru", "Ru", "Ru", "Ru", "Ru", "Ru", "Ru", "Ru", "Ru", "Ru", "Ru", "Ru", "Ru", "Ru", "Ru", "Ru", "Ru", "Ru", "Ru", "Ru", "Ru", "Ru", "Ru", "Ru", "Ru", "Ru", "Ru", "Ru", "Ru", "Ru", "Ru", "Ru", "Ru", "Ru", "Ru", "Ru", "Ru", "Ru", "Ru", "Ru", "Ru", "Ru", "Ru", "Ru", "Ru", "Ru", "Ru", "Ru", "Ru", "Ru", "Ru", "Ru", "Ru", "Ru", "Ru", "Ru", "Ru", "Ru", "Ru", "Ru", "Ru", "Ru", "Ru", "Ru", "Ru", "Ru", "Ru", "Ru", "Ru", "Ru", "Ru"], "positions_A": [[2.052, 14.833, 23.094], [3.794, 17.307, 20.314], [1.566, 16.001, 18.453], [3.747, 15.862, 24.616], [2.055, 18.635, 19.28], [3.831, 18.805, 24.544], [2.14, 17.292, 22.181], [3.702, 14.85, 21.283], [2.098, 19.85, 23.133], [3.829, 22.462, 20.638], [1.404, 21.115, 18.195], [3.819, 20.839, 24.62], [2.187, 23.462, 19.219], [3.84, 23.824, 24.721], [2.083, 22.323, 22.31], [3.75, 19.917, 21.331], [5.524, 4.867, 23.232], [7.181, 7.347, 20.528], [5.208, 6.439, 19.352], [7.235, 5.839, 24.704], [5.478, 8.948, 18.335], [7.243, 8.831, 24.817], [5.571, 7.419, 22.427], [7.15, 4.896, 21.372], [5.551, 9.855, 23.324], [7.19, 12.491, 20.443], [5.555, 11.296, 19.168], [7.235, 10.874, 24.784], [5.48, 13.727, 19.16], [7.127, 13.902, 24.676], [5.534, 12.376, 22.298], [7.212, 9.829, 21.437], [5.444, 14.878, 23.114], [7.2, 17.216, 20.335], [5.372, 15.957, 18.815], [7.139, 15.935, 24.613], [4.922, 18.58, 18.459], [7.166, 18.836, 24.588], [5.479, 17.364, 22.084], [7.186, 14.869, 21.413], [5.493, 19.861, 23.046], [7.283, 22.273, 20.437], [5.424, 21.419, 19.242], [7.163, 20.873, 24.549], [5.12, 23.945, 18.148], [7.259, 23.825, 24.669], [5.582, 22.424, 22.256], [7.186, 19.784, 21.249], [8.893, 9.808, 23.254], [10.575, 12.467, 20.883], [8.683, 11.379, 18.495], [10.611, 10.843, 24.748], [9.162, 13.739, 19.26], [10.566, 13.86, 24.761], [8.783, 12.338, 22.376], [10.591, 9.894, 21.501], [8.895, 14.874, 23.219], [10.697, 17.418, 20.573], [9.063, 15.915, 19.309], [10.579, 15.899, 24.754], [8.67, 18.32, 18.56], [10.549, 18.83, 24.57], [8.864, 17.353, 22.191], [10.723, 14.871, 21.548], [3.386, 2.501, 17.19], [-0.037, -0.043, 16.92], [5.134, 7.093, 17.069], [1.702, 4.553, 17.138], [3.424, 9.175, 17.146], [-0.027, 6.743, 17.17], [1.791, 11.278, 17.109], [-1.698, 8.728, 16.934], [-0.007, 13.339, 17.159], [-3.323, 10.851, 17.176], [-1.727, 15.446, 17.126], [-5.158, 12.907, 17.117], [-4.249, 15.228, 16.268], [-0.889, 17.701, 16.252], [4.215, 4.785, 16.246], [0.876, 2.285, 16.264], [2.547, 6.893, 16.298], [-0.828, 4.42, 16.218], [0.862, 8.988, 16.237], [-2.56, 6.458, 16.228], [-0.795, 11.053, 16.328], [2.57, 13.586, 16.27], [-2.574, 13.128, 16.272], [0.842, 15.615, 16.263], [-2.551, 16.478, 14.747], [-5.952, 13.975, 14.747], [5.952, 6.049, 14.747], [2.551, 3.546, 14.747], [4.251, 8.135, 14.747], [0.85, 5.632, 14.747], [2.551, 10.22, 14.747], [-0.85, 7.718, 14.747], [0.85, 12.306, 14.747], [-2.551, 9.803, 14.747], [-0.85, 14.392, 14.747], [-4.251, 11.889, 14.747], [-3.401, 14.184, 13.968], [0.0, 16.687, 13.968], [-1.7, 18.772, 13.968], [-5.102, 16.269, 13.968], [3.401, 5.84, 13.968], [0.0, 3.337, 13.968], [1.7, 7.926, 13.968], [-1.7, 5.423, 13.968], [0.0, 10.012, 13.968], [-3.401, 7.509, 13.968], [-1.7, 12.098, 13.968], [1.7, 14.601, 13.968], [-1.7, 15.435, 12.402], [-5.102, 12.932, 12.402], [-6.802, 15.018, 12.402], [-3.401, 17.521, 12.402], [5.102, 7.092, 12.402], [1.7, 4.589, 12.402], [3.401, 9.178, 12.402], [0.0, 6.675, 12.402], [1.7, 11.264, 12.402], [-1.7, 8.76, 12.402], [0.0, 13.349, 12.402], [-3.401, 10.846, 12.402], [-2.551, 13.141, 11.614], [0.85, 15.644, 11.614], [-0.85, 17.73, 11.614], [-4.251, 15.226, 11.614], [4.251, 4.797, 11.614], [0.85, 2.294, 11.614], [2.551, 6.883, 11.614], [-0.85, 4.38, 11.614], [0.85, 8.969, 11.614], [-2.551, 6.466, 11.614], [-0.85, 11.055, 11.614], [2.551, 13.558, 11.614], [-0.85, 14.392, 10.044], [-4.251, 11.889, 10.044], [-5.952, 13.975, 10.044], [-2.551, 16.478, 10.044], [5.952, 6.049, 10.044], [2.551, 3.546, 10.044], [4.251, 8.135, 10.044], [0.85, 5.632, 10.044], [2.551, 10.22, 10.044], [-0.85, 7.718, 10.044], [0.85, 12.306, 10.044], [-2.551, 9.803, 10.044], [-1.7, 12.098, 9.254], [1.7, 14.601, 9.254], [0.0, 16.687, 9.254], [-3.401, 14.184, 9.254], [-1.7, 18.772, 9.254], [-5.102, 16.269, 9.254], [3.401, 5.84, 9.254], [0.0, 3.337, 9.254], [1.7, 7.926, 9.254], [-1.7, 5.423, 9.254], [0.0, 10.012, 9.254], [-3.401, 7.509, 9.254], [0.0, 13.349, 7.724], [-3.401, 10.846, 7.724], [-5.102, 12.932, 7.724], [-1.7, 15.435, 7.724], [-6.802, 15.018, 7.724], [-3.401, 17.521, 7.724], [5.102, 7.092, 7.724], [1.7, 4.589, 7.724], [3.401, 9.178, 7.724], [0.0, 6.675, 7.724], [1.7, 11.264, 7.724], [-1.7, 8.76, 7.724], [-0.85, 11.055, 7.008], [2.551, 13.558, 7.008], [0.85, 15.644, 7.008], [-2.551, 13.141, 7.008], [-0.85, 17.73, 7.008], [-4.251, 15.226, 7.008], [4.251, 4.797, 7.008], [0.85, 2.294, 7.008], [2.551, 6.883, 7.008], [-0.85, 4.38, 7.008], [0.85, 8.969, 7.008], [-2.551, 6.466, 7.008]]}}], "notes_on_the_results": {"notes": ["in the first cell, the atoms of the sheet's lowest plane lie from 1.08 to 2.21 Å over the contact's top plane, and the barriers are means over places that differ by up to 0.22 eV", "in the second cell, the atoms of the sheet's lowest plane lie from 1.04 to 2.25 Å over the contact's top plane, and the barriers are means over places that differ by up to 0.16 eV", "in the slab's own method the sheet's conduction edge lies at −0.31 eV from the Fermi level, so with 0.1 eV of smearing electrons enter that band and hold the Fermi level there; the electron barrier uses HSE06's edge with its spin–orbit shift, which lies at +0.37 eV from that one", "a bond in the sheet has changed by over 10%, so the barriers only say where the free sheet's edges would lie"]}, "run_times": ["starting structure from the learned potential PET-MAD, 2 runs (160 to 184 atoms): 234 to 350 s each on 16 vCPUs (AMD EPYC).", "r²SCAN+rVV10 relaxation in our DFT code, 3 runs (160 to 184 atoms): 2,463 to 5,496 s each on 60 vCPUs (AMD EPYC, Intel Xeon).", "r²SCAN+rVV10 single point in our DFT code, 2 runs (160 to 184 atoms): 402 to 408 s each on 60 vCPUs (AMD EPYC, Intel Xeon).", "r²SCAN+rVV10 single points on the whole and its two parts in our DFT code, 2 runs (160 to 184 atoms): 288 to 465 s each on 60 vCPUs (AMD EPYC)."]}